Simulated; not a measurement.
{"formula": "Ni2Al", "space_group": "Pnma", "property": "plasma frequency and Fermi velocity", "method": {"name": "r²SCAN", "program": "The DFT code and BoltzTraP2 26.3.1", "known_error": "In our tests on 28 metals, its plasma frequencies missed the measured ones by 13% in the median and were mostly too high, most of all in the magnets Fe and FeSn, at 1.7 and 2.6 times the measured."}, "notes": ["BoltzTraP2 interpolated the bands from 648 irreducible k-points. The sums over the Fermi surface are at 300 K, without spin–orbit coupling. The plasma frequency is Drude's, unscreened. All electrons are taken to have one mean free path λ, which isn't calculated. Correlations that make electrons heavier are left out."], "structure": {"cell": {"a": 5.95, "b": 2.692, "c": 8.454}, "sites": [["Ni", "4c", 0.0989, 0.25, 0.0958], ["Ni", "4c", 0.1499, 0.25, 0.4211], ["Al", "4c", 0.1256, 0.25, 0.7296]], "relaxed_in": "r²SCAN", "starting_structure": "a calculated one from the Alexandria database"}, "values": {"plasma_frequency_eV": 4.99, "rms_fermi_velocity_1e5_m_per_s": 4.36, "resistivity_times_mean_free_path_1e-16_ohm_m2": 9.1, "lowest_plasma_frequency_eV": 4.92, "highest_plasma_frequency_eV": 5.09, "resistivity_times_mean_free_path_along_best_axis_1e-16_ohm_m2": 8.77, "resistivity_times_mean_free_path_along_worst_axis_1e-16_ohm_m2": 9.42}, "ground_state": {"method": "r²SCAN", "program": "dft", "energy_above_hull_meV_per_atom": 86, "magnetic_order": "none"}, "notes_on_the_results": {"notes": ["The plasma frequency is 5.09 eV along c, 4.96 along a and 4.92 along b, with a root mean square of 4.99. On their own k-mesh, these sums have 0.57 states per eV and atom at the Fermi level.", "The resistivity times λ is 8.77 × 10⁻¹⁶ Ω m² along b, 9.12 along a and 9.42 along c, with a harmonic mean of 9.10.", "The remaining notes are on the crystal's structure and ground state.", "The crystal lies 86 meV per atom above another structure of this formula, one built by analogy with a form of Pt₂Al, in space group Pmma."]}, "run_times": {"this_property": ["r²SCAN single point with band energies, 5 runs (12 atoms, 330 k-points): from 9 s (bands at 105 k-points) to 46 s (bands at 320 k-points) on 16 vCPUs (Intel Xeon), summing to 2.0 min.", "BoltzTraP2, band interpolation and Boltzmann transport, 3 runs (12 atoms, 11 bands): from 5 s (105 irreducible k-points) to 7 s (648 irreducible k-points) on 4 vCPUs (AMD EPYC), summing to 19 s.", "Together these used 33 vCPU-minutes."]}}